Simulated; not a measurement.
{"formula": "ZrCoIn", "space_group": "Pmma", "property": "relaxed structure and formation energy", "method": {"name": "r²SCAN", "program": "dft", "known_error": "On magnetic metals in our tests, it missed measured formation enthalpies by 0.08 eV per atom and volumes by 2% on average. Its competing phases and elements may have used any of our builds. Put on one zero, their energies agreed within 0.13 meV per atom in nine of ten, but about one magnetic run in fifty ended in another state."}, "notes": ["A learned potential took the relaxation's first steps, and DFT finished it. No distortion of lower symmetry was looked for, except any that an order of spins or orbitals brings, so the crystal may be unstable against one.", "The hull is built from a list of measured and predicted phases of these elements, in the same method. Most of those were relaxed by a learned potential and then loosely by DFT, which in a few left the potential's cell as it was.", "In our tests the cohesive energies of 22 transition metals missed by 0.4 eV per atom on average, and a compound carries its elements' errors in proportion.", "The states at the Fermi level are averaged over about 0.1 eV.", "A label such as Zr1 counts that element's sites, in the structure's order.", "The formation energy is relative to ω-Zr (lower in r²SCAN than its usual form), ferromagnetic fcc Co (lower in r²SCAN than its usual form) and tetragonal In.", "r²SCAN puts the magnetic metals Cr, Fe and Co too low in energy beside many of their compounds, so one that has been made can seem unstable, most of all where that element is among its competing phases. In our tests, the formation energies of CoSb, Co₂P, Zr₂Co, HfCo₂, FeGe, FeSi and Cr₃Si lay about 0.1 to 0.2 eV per atom above measured ones, but those of Pt's alloys with Cr or Fe (CrPt₃, FePt, FePt₃ and Fe₃Pt) lay about as far below.", "r²SCAN can give a metal moments that are too large, or that the real one lacks, and can choose the wrong order."], "caution": "Some of these results are doubtful; see the notes after them.", "structure": {"cell": {"a": 13.002, "b": 3.306, "c": 7.487}, "sites": [["Zr", "2e", 0.25, 0, 0.1731], ["Zr", "4i", 0.0505, 0, 0.7964], ["Co", "2e", 0.25, 0, 0.5554], ["Co", "4j", 0.0924, 0.5, 0.07], ["In", "2f", 0.25, 0.5, 0.8297], ["In", "4j", 0.1095, 0.5, 0.4337]], "relaxed_in": "r²SCAN", "before_relaxation": {"source": "a calculated one from the Alexandria database", "space_group": "Pmma", "cell": {"a": 13.11, "b": 3.321, "c": 7.454}, "sites": [["Zr", "2e", 0.25, 0, 0.1697], ["Zr", "4i", 0.051, 0, 0.7993], ["Co", "2e", 0.25, 0, 0.5489], ["Co", "4j", 0.0919, 0.5, 0.0654], ["In", "2f", 0.25, 0.5, 0.8256], ["In", "4j", 0.1087, 0.5, 0.4323]]}}, "values": {"formation_energy_eV_per_atom": -0.314, "energy_above_hull_meV_per_atom": 50, "cohesive_energy_eV_per_atom": 4.59, "band_gap_eV": 0.0, "states_at_fermi_level_per_eV_per_atom": 0.53, "unenhanced_sommerfeld_coefficient_mJ_per_K2_per_mol_of_atoms": 1.25, "density_g_per_cm3": 8.2, "volume_Å3_per_atom": 17.88, "magnetic_order": "antiferromagnetic", "kind_of_order_is_decided_in_this_method": false, "net_moment_μB_per_formula_unit": 0.0, "dimensions_of_bonding": 3, "is_polar": false, "nearest_neighbours_Å": {"Co–Co": 2.62, "Co–In": 2.63, "Zr–Co": 2.68}, "neighbours": {"Zr1": "5 Co (4 at 2.74 and 1 at 2.86 Å), 6 In (2 at 3.06 and 4 at 3.14 Å) and 2 Zr at 3.31 Å", "Zr2": "5 Co (2 at 2.68, 2 at 2.69 and 1 at 3.16 Å), 6 In (2 at 3.09, 2 at 3.17 and 2 at 3.27 Å) and 3 Zr (2 at 3.31 and 1 at 3.32 Å)", "Co1": "6 In (4 at 2.63 and 2 at 2.64 Å) and 3 Zr (1 at 2.86 and 2 at 3.16 Å)", "Co2": "1 Co at 2.62 Å, 6 Zr (2 at 2.68, 2 at 2.69 and 2 at 2.74 Å) and 2 In at 2.73 Å", "In1": "4 Co (2 at 2.64 and 2 at 2.73 Å), 6 Zr (2 at 3.06 and 4 at 3.09 Å) and 2 In at 3.31 Å", "In2": "3 Co (2 at 2.63 and 1 at 2.73 Å), 3 In (1 at 3.02 and 2 at 3.31 Å) and 6 Zr (2 at 3.14, 2 at 3.17 and 2 at 3.27 Å)"}, "lowest_mixture_of_other_formulas": [{"formula": "Zr3Co2In3", "space_group": "P-62m", "share_of_atoms": 0.667, "formation_energy_eV_per_atom": -0.395, "structure_is_from": "Alexandria"}, {"formula": "Co2ZrIn", "space_group": "Fm-3m", "share_of_atoms": 0.333, "formation_energy_eV_per_atom": -0.304, "structure_is_from": "the Materials Project"}], "energy_above_that_mixture_meV_per_atom": 50}, "notes_on_the_results": {"notes": ["Learned potentials relaxed some other structures of this formula and put them higher, and DFT didn't calculate them, so one may still be lower. The nearest is in space group P-62m, and is estimated to lie about 20 meV per atom higher.", "The relaxed crystal is itself among the listed phases, one from Alexandria.", "The magnetic order is undecided, since the lowest states are too close to rank with confidence."]}, "run_times": {"relaxation_and_ground_state": ["The learned potential PET-OMat, first guess at the structure, which DFT may not use (18 atoms): 8 s on 4 vCPUs (AMD EPYC).", "r²SCAN single point, 2 runs (18 atoms): 30 s (36 k-points, spin-polarised) and 30 s (144 k-points, light settings) on 4 vCPUs (AMD EPYC).", "r²SCAN single point, 39 runs (spin-polarised): from 14 s (18 atoms, 144 k-points, light settings) to 74 s (36 atoms, 144 k-points) on 16 vCPUs, summing to 21 min.", "r²SCAN relaxation, 3 runs (spin-polarised): from 37 s (18 atoms, 165 k-points, 6 steps) to 72 s (36 atoms, 99 k-points, 6 steps) on 16 vCPUs (AMD EPYC), summing to 2.8 min.", "r²SCAN single point with band energies (36 atoms, 144 k-points, bands at 94 k-points, spin-polarised): 2.4 min on 16 vCPUs (AMD EPYC).", "Together these used 7.1 vCPU-hours."]}}